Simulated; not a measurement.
{"formula": "LiUCl6", "space_group": "C2", "property": "band gap", "method": {"name": "HSE06, without phonons or spin–orbit coupling", "program": "dft", "known_error": "We have no test on such magnets, and in our tests on four magnetic dioxides of actinides HSE06 missed the measured gap by 0.3 eV on average."}, "notes": ["The least direct gap is taken within one spin.", "Spin–orbit coupling, which is left out, splits a partly filled f shell, and may change this gap markedly.", "Coordinates of k are in the reciprocal axes of the conventional cell.", "The remaining notes are on the crystal's structure and ground state.", "A partly filled 5f shell has several states in r²SCAN, and a calculation can end in one that is up to 0.1 eV per atom above the lowest, with another gap and another ranking of the magnetic orders. In our tests against measurement, r²SCAN bound uranium's fluorides and chlorides too strongly, by 0.06 to 0.24 eV per atom, and most at its highest valences.", "The ground state's moments on uranium are the spins alone, without the orbital moments that spin–orbit coupling brings. The real moments on uranium, and their order, may be quite different, or they may vanish.", "r²SCAN puts the filled 5f levels of uranium too high and the empty ones too low, so the real gap may be much wider than r²SCAN's, as it was by 1.5 to 2 eV in our tests of three dioxides.", "r²SCAN+rVV10 can choose the wrong magnetic order, or give one to a crystal that really has none."], "caution": "The crystal's structure or ground state is in some doubt; see the notes after the results.", "values": {"band_gap_eV": 3.52, "gap_type": "indirect", "valence_top_at": "zone-boundary point k = (0, 1, 0)", "conduction_bottom_at": "zone-boundary point k = (0, 0, 0.5)", "least_direct_gap_eV": 3.56, "least_direct_gap_at": "zone-boundary point k = (0, 1, 0)", "band_gap_with_spin_orbit_eV": null}, "structure": {"cell": {"a": 6.381, "b": 10.94, "c": 6.388, "beta": 110.71}, "sites": [["Li", "2a", 0, 0, 0], ["U", "2b", 0, 0.1686, 0.5], ["Cl", "4c", 0.2358, 1.0041, 0.7562], ["Cl", "4c", 0.2457, 0.3296, 0.7503], ["Cl", "4c", 0.242, 0.1614, 0.261]], "relaxed_in": "r²SCAN+rVV10", "starting_structure": "a calculated one, made by putting other elements into a structure from the Materials Project or the Crystallography Open Database and relaxing it with the learned potential PET-OMat"}, "ground_state": {"method": "r²SCAN+rVV10", "program": "dft", "energy_above_hull_meV_per_atom": 10, "band_gap_eV": 1.62, "band_gap_with_spin_orbit_eV": 1.37, "magnetic_order": "ferromagnetic", "kind_of_order_is_decided_in_this_method": false}, "notes_on_the_results": {"notes": ["Both edges belong to the majority spin.", "HSE06 with spin–orbit coupling isn't set up here for magnets. The change that the coupling makes in r²SCAN+rVV10 would leave a gap of 3.27 eV, but what it does to this partly filled shell there needn't hold in HSE06.", "The remaining notes are on the crystal's structure and ground state.", "The crystal's relaxation moved far from the starting structure.", "The crystal's strongest bonds, judged by their lengths, formed chains before its relaxation, and now form a three-dimensional network.", "The crystal lies 10 meV per atom above another structure of this formula, one built by analogy with a form of BaUI₆, in space group C2/c.", "The magnetic order is undecided, since the lowest states are too close to rank with confidence.", "The gap depends on the order: in r²SCAN+rVV10 and on the same k-points, another state, with opposed spins and no net moment, has a gap that is 0.11 eV wider."]}, "run_times": {"this_property": ["HSE06 single point with band energies, 2 runs (8 atoms, 36 k-points, bands at 3 k-points, spin-polarised): 1.8 to 2.8 min each on 16 vCPUs (Intel Xeon).", "PBEsol+U single point, 2 runs (8 atoms, 18 k-points, spin-polarised): 8 to 13 s each on 4 vCPUs (Intel Xeon).", "PBEsol+U search for the lowest filling of the orbitals (8 atoms, 18 k-points, spin-polarised, light settings): 55 s on 4 vCPUs (Intel Xeon).", "Together these used 79 vCPU-minutes."]}}